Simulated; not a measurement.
{"formula": "MnCu4Zn15", "space_group": "P4/mmm", "property": "plasma frequency and Fermi velocity", "method": {"name": "r²SCAN", "program": "The DFT code and BoltzTraP2 26.3.1", "known_error": "In our tests on 28 metals, its plasma frequencies missed the measured ones by 13% in the median and were mostly too high, most of all in the magnets Fe and FeSn, at 1.7 and 2.6 times the measured."}, "notes": ["BoltzTraP2 interpolated the bands from 9738 irreducible k-points. The sums over the Fermi surface are at 300 K, without spin–orbit coupling. The plasma frequency is Drude's, unscreened. All electrons are taken to have one mean free path λ, which isn't calculated. Correlations that make electrons heavier are left out.", "These are the figures of the magnetic order that is given, and can change much with that order.", "The remaining notes are on the crystal's structure and ground state.", "r²SCAN can give a metal moments that are too large, or that the real one lacks, and can choose the wrong order."], "structure": {"cell": {"a": 3.776, "c": 18.597}, "sites": [["Mn", "1a", 0, 0, 0], ["Cu", "2g", 0, 0, 0.2013], ["Cu", "2g", 0, 0, 0.402], ["Zn", "1c", 0.5, 0.5, 0], ["Zn", "2e", 0, 0.5, 0.5], ["Zn", "2h", 0.5, 0.5, 0.2033], ["Zn", "2h", 0.5, 0.5, 0.4002], ["Zn", "4i", 0, 0.5, 0.1034], ["Zn", "4i", 0, 0.5, 0.3016]], "relaxed_in": "r²SCAN", "starting_structure": "a calculated one from the Alexandria database"}, "values": {"plasma_frequency_eV": 7.2, "rms_fermi_velocity_1e5_m_per_s": 10.5, "resistivity_times_mean_free_path_1e-16_ohm_m2": 10.8, "lowest_plasma_frequency_eV": 6.51, "highest_plasma_frequency_eV": 7.53, "resistivity_times_mean_free_path_along_best_axis_1e-16_ohm_m2": 9.84, "resistivity_times_mean_free_path_along_worst_axis_1e-16_ohm_m2": 13.5, "spin_polarisation_of_current_percent": 35}, "ground_state": {"method": "r²SCAN", "program": "dft", "energy_above_hull_meV_per_atom": 33, "magnetic_order": "ferromagnetic"}, "notes_on_the_results": {"notes": ["The plasma frequency is 7.53 eV in the ab plane and 6.51 along c, with a root mean square of 7.20.", "The resistivity times λ is 9.84 × 10⁻¹⁶ Ω m² in the ab plane and 13.5 along c, with a harmonic mean of 10.8.", "The mean plasma frequency is 5.91 eV for the majority spin and 4.12 eV for the minority spin, which add in squares. In these sums the two spins have 0.10 and 0.13 states per eV and atom, with root-mean-square velocities of 13.1 and 8.02 × 10⁵ m/s. With one relaxation time, the current's spin polarisation is 35%, in favour of the majority spin."]}, "run_times": {"this_property": ["r²SCAN single point with band energies, 43 runs (20 atoms, 800 k-points, spin-polarised): from 65 s (bands at 44 k-points) to 4.3 min (bands at 320 k-points) on 16 vCPUs (Intel Xeon), summing to 99 min.", "BoltzTraP2, band interpolation and Boltzmann transport, 5 runs (20 atoms): from 23 s (21 bands, 44 irreducible k-points) to 52 s (24 bands, 507 irreducible k-points) on 4 vCPUs, summing to 3.3 min.", "BoltzTraP2, band interpolation and Boltzmann transport, 2 runs (20 atoms): 1.9 min (23 bands, 3,575 irreducible k-points) and 8.2 min (24 bands, 9,738 irreducible k-points) on 32 vCPUs.", "Together these used 32 vCPU-hours."]}}